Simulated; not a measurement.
{"formula": "ThRhGa", "space_group": "P-62m", "property": "dilute substitutional solute", "of": {"solute": "Si"}, "method": {"name": "r²SCAN supercell, relaxed in a fixed cell and corrected for its strain", "program": "dft", "known_error": "In pure non-magnetic metals, plain r²SCAN missed 22 measured heats of solution by 0.13 eV on average and up to 0.5, 32 changes of volume by 0.6 Å³ and up to 3.8, with transition metals' the worst, and 18 bindings with a vacancy by 0.07 eV and up to 0.2, and all three heats at saturation were 0.3 to 0.7 eV too high; no compound was checked."}, "notes": ["One atom of Si took the place of one of Ga or Rh or Th in a supercell of 54 atoms that repeats every 10.9 Å, and the atoms were relaxed in the fixed cell. Each of four unlike sites was calculated.", "An element's sites are numbered in the order in which the structure lists them.", "The values leave out spin–orbit coupling."], "values": {"replaces": "Ga", "heat_of_solution_from_its_element_eV": -1.05, "chemical_potential_of_the_replaced_atom_for_that_heat_from_its_element_eV": -0.87, "heat_of_solution_at_saturation_eV": 0.17, "change_of_volume_Å3_per_solute_atom": -2.3}, "structure": {"cell": {"a": 7.183, "c": 4.092}, "sites": [["Th", "3f", 0.4154, 0, 0], ["Rh", "1a", 0, 0, 0], ["Rh", "2d", "1/3", "2/3", 0.5], ["Ga", "3g", 0.7664, 0, 0.5]], "relaxed_in": "r²SCAN", "starting_structure": "a calculated one from the Materials Project"}, "ground_state": {"method": "r²SCAN", "program": "dft", "energy_above_hull_meV_per_atom": 0, "magnetic_order": "none"}, "notes_on_the_results": {"notes": ["Its heat of solution on Ga is −1.05 eV, counted from Si (space group Fd-3m), so dissolving it gives off heat. That is for the growth of the host that favours the solute most, with a chemical potential, counted from the element at 0 K, of −0.87 eV for Ga, in equilibrium with solid ThRh from the Materials Project. The heat would be −0.38 eV on Rh2, −0.15 eV on Rh1 and 0.71 eV on Th, in the growth that favours each. So those differences needn't be site preferences. The Si prefers the site of Ga to that of Rh2 by 0.66 eV where the host is grown poorest in Ga or Rh, and the site of Ga to that of Rh2 by 0.89 eV where it is poorest in Th. At saturation the heat on Ga is 0.17 eV, with chemical potentials, counted from the elements at 0 K, of −1.22 eV for Si and −0.87 eV for Ga, in equilibrium with solid ThGa₂ from the Materials Project, solid ThRh from the Materials Project and solid Th₃Rh₄Si₄ (structure by analogy). That heat depends on how stable solid Th₃Rh₄Si₄ really is, for which only a predicted structure was used. The higher the heat at saturation, the less dissolves.", "With the Si on Ga, relaxing moves the nearest atoms: 4 Rh by 0.09 Å inwards; 2 Ga by 0.01 Å outwards. The Si stays on the site, and as nearest neighbours has 4 Rh at 2.54 to 2.74 Å and 2 Ga at 2.91 Å. By the cell's stress and the host's bulk modulus, each atom of Si would shrink the crystal by 2.3 Å³, or 11% of a mean atom's volume. This state has no moments, and no run started with one on the solute.", "On Rh2 the Si would change the volume by +5.4 Å³, and has 3 Ga at 2.80 Å and 6 Th at 3.06 Å. On Rh1 it would change the volume by +3.6 Å³, and has 6 Ga at 2.69 Å and 3 Th at 3.07 Å. On Th it would change the volume by −13.2 Å³, ends 0.55 Å off the site, and has 5 Rh at 2.45 to 2.56 Å.", "No site between the atoms was calculated. Each cell was relaxed again after the Si had been pushed 0.3 Å off its place, so that no symmetry could hold it. That gained no more than 0.02 eV. A lower form may still have been missed. Zero-point motion and the entropy of vibrations are left out."]}, "run_times": {"this_property": ["Choice of a supercell: 2 s on 16 vCPUs (AMD EPYC).", "r²SCAN single point, 11 runs: from 33 s (9 atoms, 1,050 k-points) to 7.4 min (54 atoms, 175 k-points) on 16 vCPUs, summing to 27 min.", "r²SCAN relaxation in a fixed cell, 12 runs (54 atoms, 3×3×3 k-mesh): from 40 s (5 steps) to 3.9 min (8 steps) on 16 vCPUs, summing to 24 min.", "Together these used 14 vCPU-hours.", "Its runs, timed or not, include those on the perfect crystal, but not any shared ones behind its elements' energies and its competing phases."]}}